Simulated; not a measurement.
{"formula": "Mg4VN4", "space_group": "P-1", "property": "band gap", "method": {"name": "HSE06, without phonons or spin–orbit coupling", "program": "dft", "known_error": "We have no test on such magnets, and in our tests on 44 magnetic insulators of 3d metals HSE06 missed the measured gap by 0.7 eV on average."}, "notes": ["Whether the gap is direct is judged in the zone of the magnetic cell, which is twice as large as the crystal's primitive cell and folds its bands.", "HSE06 can open a false gap in a magnetic chalcogenide, pnictide or intermetallic compound of V, Cr, Fe, Co or Ni that is really a metal, or make a real gap far too wide: in one of our tests three times the measured one.", "The remaining notes are on the crystal's structure and ground state.", "r²SCAN can choose the wrong magnetic order, or give one to a crystal that really has none."], "values": {"band_gap_eV": 0.43, "gap_type": "indirect", "least_direct_gap_eV": 0.47, "sizes_of_the_largest_moments_within_atomic_spheres_μB": {"V": 0.67}}, "structure": {"cell": {"a": 5.351, "b": 5.346, "c": 8.178, "alpha": 71.42, "beta": 84.12, "gamma": 69.5}, "sites": [["Mg", "2i", 0.2276, 0.3312, 0.2952], ["Mg", "2i", 0.245, 0.5494, 0.9189], ["Mg", "2i", 0.2473, 0.9603, 0.0938], ["Mg", "2i", 0.2564, 0.7426, 0.5023], ["V", "2i", 0.2284, 0.1108, 0.7343], ["N", "2i", 0.0119, 0.3031, 0.88], ["N", "2i", 0.0143, 0.92, 0.6959], ["N", "2i", 0.3314, 0.3123, 0.5361], ["N", "2i", 0.4907, 0.819, 0.8794]], "relaxed_in": "r²SCAN", "starting_structure": "a calculated one from the Materials Project"}, "ground_state": {"method": "r²SCAN", "program": "dft", "energy_above_hull_meV_per_atom": 53, "band_gap_eV": 0.25, "magnetic_order": "antiferromagnetic"}, "run_times": {"this_property": ["HSE06 single point with band energies, 2 runs (36 atoms, 24 k-points, spin-polarised): 3.6 min (bands at 12 k-points) and 4.5 min (bands at 7 k-points) on 16 vCPUs (AMD EPYC).", "PBEsol+U single point, 2 runs (36 atoms, 8 k-points, spin-polarised): 15 to 83 s each on 4 vCPUs (AMD EPYC).", "PBEsol+U search for the lowest filling of the orbitals (36 atoms, 8 k-points, spin-polarised, light settings): 11 min on 4 vCPUs (AMD EPYC).", "HSE06 single point with band energies (36 atoms, 24 k-points, bands at 12 k-points, spin-polarised): 32 min on 16 vCPUs (AMD EPYC).", "Together these used 12 vCPU-hours."]}}